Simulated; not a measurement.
{"formula": "BaCd2As2", "space_group": "P-3m1", "property": "point defect", "of": {"defect": "interstitial As"}, "method": {"name": "r²SCAN+rVV10 supercell at one k-point, searched from several starting structures in PBEsol, corrected for its size, and set against HSE06's band edges", "program": "VASP 6.6.1, with our DFT code for the band edges and the permittivity, and pydefect 0.10.1 for the correction"}, "notes": ["Charges from +3 to −3 were calculated, in a supercell of 50 atoms whose images lie 11.0 Å apart. There, at one mean-value k-point, away from Γ, VASP relaxed 25 defect structures with PBEsol, and then, with r²SCAN+rVV10, the best at each charge that the defect held. A relaxation stops, often at its first step in the second functional, once it is predicted to gain under 4 meV more in the first or 8 meV in the second, and that gain is counted. One that runs out of steps may have up to 50 meV left. The size correction (after Kumagai and Oba) uses a static permittivity of 19 to 23 by axis."], "caution": "Some of these results are doubtful; see the notes after them.", "values": {"host_band_gap_eV": 0.98, "stable_charges": [3, 2, 1, 0, -1], "further_charges_may_be_stable": true, "transition_levels": [{"charges": "+3/+2", "above_valence_band_eV": 0.04, "below_conduction_band_eV": 0.94}, {"charges": "+2/+1", "above_valence_band_eV": 0.06, "below_conduction_band_eV": 0.92}, {"charges": "+1/0", "above_valence_band_eV": 0.55, "below_conduction_band_eV": 0.44}, {"charges": "0/-1", "above_valence_band_eV": 0.56, "below_conduction_band_eV": 0.42}], "formation_energy_with_fermi_level_at_valence_band_top_eV": {"+3": 1.86, "+2": 1.9, "+1": 1.97, "0": 2.51, "-1": 3.07, "-2": 5.0}, "formation_energy_with_fermi_level_in_mid_gap_eV": 2.46, "growth_for_these_energies": {"favours_the_defect": "most", "chemical_potentials_from_elements_at_0_K_eV": {"As": 0.0}, "in_equilibrium_with": ["elemental As"]}, "opposite_growth": {"chemical_potentials_from_elements_at_0_K_eV": {"As": -1.02}, "in_equilibrium_with": ["solid BaCd₁₁ from the Materials Project", "solid Ba₂CdAs₂ from the Materials Project"], "adds_to_formation_energy_eV": 1.02}, "unpaired_electrons": {"+3": 0, "+2": 1, "+1": 0, "0": 1, "-1": 0}, "capture_of_a_carrier": {"charge_before": 0, "captures": "hole", "zero_phonon_line_eV": 0.55, "relaxation_energy_eV": 0.55, "mean_phonon_energy_meV": 9, "huang_rhys_factor": 63.0, "classical_barrier_to_nonradiative_capture_eV": 0.0, "emission_peak_if_radiative_eV": null, "emission_width_at_300_K_eV": null}}, "structure": {"cell": {"a": 4.521, "c": 7.688}, "sites": [["Ba", "1a", 0, 0, 0], ["Cd", "2d", "1/3", "2/3", 0.3708], ["As", "2d", "1/3", "2/3", 0.7367]], "relaxed_in": "r²SCAN+rVV10", "starting_structure": "a calculated one from the Materials Project"}, "ground_state": {"method": "r²SCAN+rVV10", "program": "our DFT code", "energy_above_hull_meV_per_atom": 0, "magnetic_order": "none"}, "notes_on_the_results": {"notes": ["Aligned by the mean electrostatic potential, HSE06's valence-band top lies 0.16 eV below r²SCAN+rVV10's, and its conduction-band bottom 0.15 eV above r²SCAN+rVV10's, whose gap is 0.68 eV with the supercell's settings. Unless it is said below, a deep level stays put while those edges move, so its depth changes by that edge's shift.", "At a charge of −1, it has 1 As at 2.37 Å and 3 Cd at 2.52 to 2.86 Å, and one Cd atom has moved 0.7 Å away from it. At a charge of 0, with one unpaired electron and 52% of the atoms' spin on two As, it has 1 As at 2.35 Å and 3 Cd at 2.62 to 2.77 Å, and one Cd atom has moved 0.7 Å away from it. At a charge of +1, it has 2 As at 2.55 Å and 2 Cd at 2.63 Å, and 2 Cd atoms have moved 0.7 Å away from it. At a charge of +2, with one unpaired electron and 31% of the atoms' spin on one As, it has 3 As at 2.68 Å, 4 Cd at 2.91 to 3.26 Å and 1 Ba at 3.21 Å. At a charge of +3, it has 3 As at 2.65 Å and 6 Cd at 2.96 to 3.20 Å.", "At a charge of 0 the defect can capture a hole from the valence-band top, which frees 0.55 eV. The atoms then move, by 15.3 amu^½ Å in mass-weighted distance, and give 0.55 eV to phonons, which is more than that, so it gives off no light. Of that relaxation, 0.04 eV is the correction for the cell's size, mostly for the ions' polarisation beyond it. The motion and its forces are only those within the cell. By the forces that set off that motion, the phonons' mean energy is 9 meV, and so the Huang–Rhys factor is 63. The two states' parabolas cross 0.00 eV up, which is the classical barrier to capture without light. Any error in HSE06's gap passes into these energies. Stiff modes rule the phonons' mean energy, so the Huang–Rhys factor is a lower bound. In our tests in GaN, this method's emission peaks were 0.15 to 0.9 eV too low.", "That near the valence-band top, and at so high a charge, (+3/+2) and (+2/+1) may not lie in the gap at all, given the error of the correction for the cell's size. The search stops at a charge of +3, though the defect has more electrons to lose. So a level may be missing, and the formation energy too high where the Fermi level is low. Not every starting structure settled in the search for a distortion that traps an electron at a charge of +1, so a lower state at a charge of 0 may have been missed.", "These numbers aren't settled, and are only for information. With the Fermi level at the valence-band top, the formation energy came out at 6.58 eV at a charge of −3.", "At a charge of −2, where it isn't stable, the last carriers may be the band's own, which only so small a cell holds near the defect. The level (+3/+2) lies inside r²SCAN's own valence band, and would leave the gap if it moved with that edge to HSE06's. The level (+2/+1) lies inside r²SCAN's own valence band, and would leave the gap if it moved with that edge to HSE06's. The charges +2 and 0 are stable by 0.01 eV at most, which is within this method's error, so they may not all be stable. Each charge's spin was chosen at a k-point that splits degenerate levels, and in PBEsol unless another came close there, so a higher one may be the true one. Only its likeliest places were calculated, so a lower one may have been missed. Only the nearest neighbours are listed, so longer bonds may be left out.", "The remaining notes are on the crystal's structure and ground state.", "Learned potentials relaxed some other structures of this formula and put them higher, and DFT didn't calculate them, so one may still be lower.", "At its size, the gap in r²SCAN+rVV10 is typically 20 to 40% too narrow, by our tests, and can be under half the real one."], "on_the_method": {"known_error": "This sort of defect wasn't checked systematically, but donors' levels deeper than 0.1 eV were 0.4 eV from measured ones on average, and anion vacancies' 0.6 eV; formation energies were 0.5 eV off for Schottky and Frenkel pairs, nearly all in halides, and a like calculation of neutral oxygen vacancies was 0.8 eV off."}}, "run_times": {"this_property": ["Our DFT code, r²SCAN single point, 2 runs (5 atoms): 4 s (75 k-points) and 6 s (320 k-points) on 4 vCPUs (AMD EPYC).", "Our DFT code, r²SCAN single point with band energies, 5 runs (5 atoms, 196 k-points): from 5 s (bands at 6 k-points) to 11 s (bands at 118 k-points) on 4 vCPUs (AMD EPYC), summing to 35 s.", "Our DFT code, HSE06 single point with band energies (5 atoms, 144 k-points, bands at 1 k-point): 22 s on 16 vCPUs (AMD EPYC).", "Our DFT code, r²SCAN single point with band energies (5 atoms, 196 k-points, bands at 4 k-points): 13 s on 4 vCPUs (Intel Xeon).", "Our DFT code, r²SCAN DFPT Γ-point phonons, permittivity and Born charges with their ground state (5 atoms, 320 k-points, 845-point k-mesh for the density and further k-points of its own for the field's response): 42 s on 16 vCPUs (AMD EPYC).", "pydefect, finite-size charge corrections, 31 runs: 2 to 3 s each on 4 vCPUs, summing to 78 s.", "Its runs, timed or not, include those on the perfect crystal, and any on an element, but not those behind its hull of competing phases."]}}